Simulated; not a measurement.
{"formula": "NbMoRh6", "space_group": "P-6m2", "property": "relaxed structure and formation energy", "method": {"name": "r²SCAN", "program": "dft", "known_error": "On alloys and other crystals with few anions or none in our tests, it missed measured formation enthalpies by 0.05 eV per atom and volumes by 1.5% on average. Its competing phases and elements may have used any of our builds. Put on one zero, their energies agreed within 0.13 meV per atom in nine of ten, but about one magnetic run in fifty ended in another state."}, "notes": ["A learned potential took the relaxation's first steps, and DFT finished it. No distortion of lower symmetry was looked for, except any that an order of spins or orbitals brings, so the crystal may be unstable against one.", "The hull is built from a list of measured and predicted phases of these elements, in the same method. Most of those were relaxed by a learned potential and then loosely by DFT, which in a few left the potential's cell as it was.", "In our tests the cohesive energies of 22 transition metals missed by 0.4 eV per atom on average, and a compound carries its elements' errors in proportion.", "The states at the Fermi level are averaged over about 0.1 eV.", "A label such as Rh1 counts that element's sites, in the structure's order.", "The formation energy is relative to bcc Nb, bcc Mo and fcc Rh.", "Our list of phases has no other structure of this formula, so none was compared."], "values": {"formation_energy_eV_per_atom": -0.421, "energy_above_hull_meV_per_atom": 1, "cohesive_energy_eV_per_atom": 6.01, "band_gap_eV": 0.0, "states_at_fermi_level_per_eV_per_atom": 0.62, "unenhanced_sommerfeld_coefficient_mJ_per_K2_per_mol_of_atoms": 1.45, "density_g_per_cm3": 11.77, "volume_Å3_per_atom": 14.22, "magnetic_order": "none", "dimensions_of_bonding": 3, "is_polar": false, "nearest_neighbours_Å": {"Rh–Rh": 2.69, "Mo–Rh": 2.7, "Nb–Rh": 2.71}, "neighbours": {"Nb": "12 Rh (6 at 2.71 and 6 at 2.74 Å) [anticuboctahedron]", "Mo": "12 Rh (6 at 2.70 and 6 at 2.74 Å) [anticuboctahedron]", "Rh1": "8 Rh (4 at 2.69, 2 at 2.74 and 2 at 2.75 Å), 2 Mo at 2.70 Å and 2 Nb at 2.74 Å [anticuboctahedron]", "Rh2": "8 Rh (6 at 2.69 and 2 at 2.79 Å), 2 Nb at 2.71 Å and 2 Mo at 2.74 Å [anticuboctahedron]"}, "shortest_distances_of_other_pairs_Å": {"Nb–Mo": 3.85}, "lowest_mixture_of_other_formulas": [{"formula": "MoRh3", "space_group": "P6_3/mmc", "share_of_atoms": 0.5, "formation_energy_eV_per_atom": -0.262, "structure_is_from": "the Materials Project"}, {"formula": "NbRh3", "space_group": "P6_3/mmc", "share_of_atoms": 0.5, "formation_energy_eV_per_atom": -0.582, "structure_is_from": "the Materials Project"}], "energy_above_that_mixture_meV_per_atom": 1}, "structure": {"cell": {"a": 5.484, "c": 4.367}, "sites": [["Nb", "1a", 0, 0, 0], ["Mo", "1d", "1/3", "2/3", 0.5], ["Rh", "3j", 0.4998, 0.5002, 0], ["Rh", "3k", 0.8304, 0.1696, 0.5]], "relaxed_in": "r²SCAN", "before_relaxation": {"source": "a calculated one from the Open Quantum Materials Database", "space_group": "P-6m2", "cell": {"a": 5.521, "c": 4.407}, "sites": [["Nb", "1a", 0, 0, 0], ["Mo", "1d", "1/3", "2/3", 0.5], ["Rh", "3j", 0.4997, 0.5003, 0], ["Rh", "3k", 0.8301, 0.1699, 0.5]]}}, "notes_on_the_results": {"notes": ["No lower state came from starting with parallel or opposed spins."]}, "run_times": {"relaxation_and_ground_state": ["The learned potential PET-MAD, first guess at the structure, which DFT may not use (8 atoms): 15 s on 4 vCPUs (Intel Xeon).", "r²SCAN single point, 10 runs (8 atoms): from 12 s (392 k-points, light settings) to 50 s (392 k-points, spin-polarised, light settings) on 4 vCPUs (Intel Xeon), summing to 3.8 min.", "r²SCAN single point, 2 runs (16 atoms, spin-polarised, light settings): 7 s (196 k-points) and 12 s (192 k-points) on 16 vCPUs (AMD EPYC).", "r²SCAN relaxation (8 atoms, 441 k-points, 4 steps): 26 s on 4 vCPUs (Intel Xeon).", "r²SCAN single point with band energies (8 atoms, 441 k-points, bands at 166 k-points): 43 s on 4 vCPUs (Intel Xeon).", "Together these used 26 vCPU-minutes."]}}